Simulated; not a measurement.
{"formula": "Na2VPN4", "space_group": "I-4", "property": "refractive index and optical absorption", "method": {"name": "r²SCAN by independent particles, moved to HSE06's gap, without excitons, local fields, phonons or spin–orbit coupling", "program": "dft", "known_error": "In our tests on 54 crystals with direct gaps over 1.2 eV, it missed the refractive index measured below the gap by 3% on average, while Abbe numbers were about a quarter too high, and absorption near the edge was often only half the measured."}, "notes": ["The onsets share the error of HSE06's gap. In our tests on 150 semiconductors to which it gave 1 to 4 eV, HSE06 missed the measured gap by 0.3 eV on average, and was up to about 1 eV too narrow in ionic ones.", "The remaining notes are on the crystal's structure and ground state.", "The gap in r²SCAN is typically 20 to 30% too narrow, by our tests."], "values": {"refractive_index_at_long_wavelengths": 2.34, "electronic_permittivity": 5.49, "refractive_index_at_589_nm": 2.51, "refractive_index_at_589_nm_by_polarisation": {"across c": 2.52, "along c": 2.48}, "birefringence_at_long_wavelengths": 0.023, "birefringence_at_589_nm": 0.048, "abbe_number": 9.7, "onset_of_direct_absorption_at_1_per_μm_eV": 3.19, "onset_above_band_gap_eV": 0.06, "onset_of_direct_absorption_at_10_per_μm_eV": 3.41, "direct_absorption_at_589_nm_per_μm": 0, "efficiency_of_an_ideal_solar_cell_0.5_μm_thick_by_direct_absorption_percent": 2.8}, "structure": {"cell": {"a": 5.077, "c": 7.673}, "sites": [["Na", "2a", 0, 0, 0], ["Na", "2c", 0, 0.5, 0.25], ["V", "2b", 0, 0, 0.5], ["P", "2d", 0, 0.5, 0.75], ["N", "8g", 0.1269, 0.2648, 0.6302]], "relaxed_in": "r²SCAN", "starting_structure": "a calculated one from the Open Quantum Materials Database"}, "ground_state": {"method": "r²SCAN", "program": "dft", "energy_above_hull_meV_per_atom": 10, "magnetic_order": "none"}, "notes_on_the_results": {"notes": ["Every transition is moved up by 0.89 eV, which makes the least direct gap 3.19 eV, as in HSE06. The band gap in HSE06 is 3.13 eV, and without phonons nothing is absorbed between the two.", "The transition across r²SCAN's least direct gap, at Γ, is allowed: its Kane energy 2|p|²/m is 1.23 eV, as a mean over polarisations (1.8 across c and 0.00 along c). That is summed over the 2 transitions within about 0.03 eV of the lowest.", "Some polarisation reaches 1 per μm at 3.19 eV, and at 3.39 eV all of them do, a spread of 0.19 eV. By axis, it is first reached at 3.19 eV across c and 3.39 eV along c.", "Up to 10 eV, the mean ε₂, smoothed by 0.1 eV, has 5 peaks, of which the lowest in energy and the most prominent are 5.7 at 3.5 eV, 6.4 at 4.0 eV, 9.2 at 5.3 eV and 3.0 at 8.4 eV.", "Sunlight (AM1.5G) offers 1.2 mA/cm² above the band gap of 3.13 eV, of which a film 500 nm thick on a mirror, with no reflection at its front, absorbs 1.1 by direct transitions. With only the radiative loss of a perfect absorber with that gap, a film's efficiency would be 2.8%."]}, "run_times": {"this_property": ["HSE06 single point with band energies (8 atoms, 5×5×5 k-mesh, bands at 3 k-points): 8 s on 16 vCPUs (AMD EPYC).", "r²SCAN single point with independent-particle optics (8 atoms, 6×6×6 k-mesh, 56 bands, k·p interpolation between the k-points): 31 s on 4 vCPUs (Intel Xeon).", "r²SCAN single point with independent-particle optics (8 atoms, 6×6×6 k-mesh, 1 k-point for the optics, 17 empty bands): 14 s on 4 vCPUs (Intel Xeon).", "Together these used 5.1 vCPU-minutes."]}}